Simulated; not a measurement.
{"formula": "CuAlTe2", "space_group": "I-42d", "property": "the band gap in LAK, TASK, mTASK or HLE17, semilocal stand-ins for a hybrid", "method": {"name": "a meta-GGA made for gaps, starting from the crystal as relaxed in r²SCAN+rVV10", "program": "VASP 6.6.1", "settings": {"functional": "TASK"}, "run_in": "TASK", "in_general": "Each meta-GGA is self-consistent on the ground state's structure and magnetic order, without spin–orbit coupling. In our tests against measured gaps, mean errors for s–p semiconductors and wide-gap insulators were: TASK +0.1 and −0.5 eV, mTASK +0.4 and +0.5, LAK −0.2 and −2.4, HLE17 −0.3 and −1.7, and r²SCAN −0.6 and −2.5. All were low for oxides with empty d shells, and TASK averaged −0.7 in oxides and fluorides. VASP gives the levels, and our own scripts find the band edges. Any check in GPAW calls Libxc through a wrapper of our own for LAK and HLE17, and makes some of its PAW files afresh."}, "values": {"band_gap_in_TASK_in_eV": 2.29, "excess_of_the_least_direct_gap_over_the_band_gap_in_TASK_in_eV": 0.03}, "structure": {"cell": {"a": 6.014, "c": 11.955}, "sites": [["Cu", "4a", 0, 0, 0], ["Al", "4b", 0, 0, 0.5], ["Te", "8d", 0.2408, 0.25, 0.125]], "relaxed_in": "r²SCAN+rVV10", "starting_structure": "a calculated one from the Materials Project"}, "notes_on_the_results": {"notes": ["Band gap in TASK, by VASP, on the structure that r²SCAN+rVV10 gave: 2.29 eV, indirect, from Γ to a point near k = (0.14, 0, 1). The least direct gap is 2.33 eV, at Γ. Here k is in the reciprocal axes of the conventional cell.", "Band gap in r²SCAN+rVV10 itself, by our DFT code in the ground state: 1.70 eV, direct, at Γ."]}, "run_times": {"this_calculation": ["VASP, TASK ground state and band-edge search (8 atoms, 75 k-points): 3.0 min on 16 vCPUs (AMD EPYC)."]}}